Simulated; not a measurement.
{"formula": "Bi2S3", "space_group": "Pnma", "property": "the elastic constants, and the bulk, shear and Young's moduli, in a hybrid", "method": {"name": "small strains in a hybrid, starting from the crystal as relaxed in B3LYP", "program": "dft", "run_in": "B3LYP", "as_run": ["The DFT code strained the relaxed crystal in B3LYP. Its stresses are corrected for a coarse k-mesh by runs of r²SCAN."], "by_quantity": ["elastic constant C₁₁, elastic constant C₁₂, elastic constant C₁₃, elastic constant C₃₃, elastic constant C₄₄, elastic constant C₆₆: B3LYP; from a calculation that gave no moduli"], "in_general": "The crystal is strained slightly along each independent direction, in the hybrid that relaxed it and its own magnetic order. Each cell's atoms are relaxed on a coarse k-mesh, and r²SCAN's change of stress on a fine one corrects for that, except in a magnetic or correlated insulator, or where a strain nearly closes r²SCAN's gap. The moduli are Hill's means at 0 K. The DFT code relaxes the crystal and each strained cell's atoms, and gives the stresses. Our own scripts combine them and fit the constants."}, "notes": ["The DFT code strained the relaxed crystal in B3LYP. Its stresses are corrected for a coarse k-mesh by runs of r²SCAN."], "values": {"bulk_modulus_in_GPa": null, "shear_modulus_in_GPa": null, "Young's_modulus_in_GPa": null}, "structure": {"cell": {"a": 12.806, "b": 4.053, "c": 11.457}, "sites": [["Bi", "4c", 0.0343, 0.25, 0.1694], ["Bi", "4c", 0.3608, 0.25, 0.9656], ["S", "4c", 0.0435, 0.25, 0.6283], ["S", "4c", 0.197, 0.25, 0.3148], ["S", "4c", 0.3797, 0.25, 0.5532]], "relaxed_in": "B3LYP", "starting_structure": "a measured one from the Crystallography Open Database"}, "notes_on_the_results": {"notes": ["Elastic constants in GPa (atoms relaxed under strains of about 1%, x along a and y in the plane of a and b): C₁₁ = 9.4, C₁₂ = 5.1, C₁₃ = 8.4, C₂₂ = 75.7, C₂₃ = 12.7, C₃₃ = 34.1, C₄₄ = 18.7, C₅₅ = 10.3, C₆₆ = −5.2.", "The crystal is mechanically unstable, and has no moduli: the strain ε₆ lowers its energy."], "on_the_method": {"caveats": ["The crystal is mechanically unstable, and has no moduli: the strain ε₆ lowers its energy."]}}, "run_times": {"this_calculation": ["r²SCAN relaxation in a fixed cell for the elastic constants, 7 runs (20 atoms, 32 k-points): from 38 s (8 steps) to 92 s (6 steps) on 16 vCPUs, summing to 7.1 min.", "B3LYP relaxation in a fixed cell for the elastic constants, 6 runs (20 atoms, 6 k-points): from 5.5 min (6 steps) to 19 min (8 steps) on 16 vCPUs, summing to 55 min.", "r²SCAN single point for the elastic constants, 12 runs (20 atoms): from 6 s (6 k-points) to 18 s (32 k-points) on 4 vCPUs (AMD EPYC), summing to 2.2 min.", "Together these used 17 vCPU-hours."]}}